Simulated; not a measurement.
{"formula": "Ta3N5", "space_group": "Cmcm", "property": "the optical frequencies, with the atoms that move in each", "method": {"name": "lattice dynamics at Γ, starting from the crystal as relaxed in revTPSS", "program": "VASP 6.6.1", "run_in": "revTPSS", "as_run": ["VASP calculated the vibrations at Γ from displacements in revTPSS, for the relaxed crystal."], "in_general": "The harmonic frequencies at the zone centre of the primitive cell are calculated in the ground state's own method and magnetic order, for a metal or an insulator. They leave out the longitudinal shift, anharmonicity and the rest of the zone, so they can't show that a crystal is stable. Against 15 or more crystals' measurements, r²SCAN's and HSE06's highest frequency was typically 2 or 3% off, more if soft. Our DFT code gives the force constants, or VASP the forces on displaced atoms, from which our own scripts take them. The scripts impose the crystal's symmetry and the acoustic sum rule, and find the modes."}, "notes": ["VASP calculated the vibrations at Γ from displacements in revTPSS, for the relaxed crystal."], "structure": {"cell": {"a": 3.905, "b": 10.239, "c": 10.269}, "sites": [["Ta", "4c", 0, 0.1995, 0.25], ["Ta", "8f", 0, 0.1337, 0.559], ["N", "4c", 0, 0.7634, 0.25], ["N", "8f", 0, 0.0471, 0.1201], ["N", "8f", 0, 0.3098, 0.0731]], "relaxed_in": "revTPSS", "starting_structure": "a measured one from the Crystallography Open Database"}, "values": {"lowest_optical_vibration_at_Γ_in_cm⁻¹": 83, "highest_vibration_at_Γ_without_the_longitudinal_shift_in_cm⁻¹": 881}, "notes_on_the_results": {"notes": ["Optical vibrations at Γ in cm⁻¹, each with the element that has the largest share of its kinetic energy: 83 (93% Ta), 85 (96% Ta), 87 (93% Ta), 94 (99% Ta), 104 (97% Ta), 114 (99% Ta), 116 (99% Ta), 120 (97% Ta), 136 (99% Ta), 153 (94% Ta), 165 (91% Ta), 173 (100% N), 180 (97% Ta), 193 (95% Ta), 229 (98% Ta), 237 (96% N), 265 (97% Ta), 267 (95% N), 271 (87% N), 288 (94% N), 321 (91% N), 329 (95% N), 384 (96% N), 390 (96% N), 458 (95% N), 467 (96% N), 490 (99% N), 504 (98% N), 509 (96% N), 511 (100% N), 534 (98% N), 537 (97% N), 544 (97% N), 573 (99% N), 581 (98% N), 596 (99% N), 601 (100% N), 678 (99% N), 681 (96% N), 688 (99% N), 725 (99% N), 766 (99% N), 836 (98% N), 848 (99% N), 881 (100% N). In a polar crystal these are the transverse frequencies.", "Each element's frequency in cm⁻¹, if one of its atoms moved in every primitive cell, all in step, with the other atoms held, as a root mean square over sites and directions: Ta 169 and N 549. That leaves out the forces between an atom and its own copies, the nearest 3.9 Å away, so an atom that moved alone could be far faster. The root mean square of all the frequencies at Γ, with the three acoustic ones as zero, is 446 cm⁻¹."]}, "run_times": {"this_calculation": ["VASP, revTPSS forces in one displaced cell for Γ phonons, 18 runs (16 atoms, 108 k-points): 2.1 to 6.0 min each on 16 vCPUs, summing to 68 min."]}}